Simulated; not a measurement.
{"property": "core-level binding energies and their shifts (XPS)", "surface": "amorphous InGaZnO₄ with 6.9 OH per nm²", "species": "What this step leaves on the surface.", "step": "Later ligand exchange, on amorphous InGaZnO₄ with 6.9 OH per nm²: first MoF₆ binds at O–H and loses F as HF; and in this step the grafted group loses F as HF to another O–H", "equation": "O–H* + O–MoF₅* → (O)₂MoF₄* + HF", "notation": "A star marks what is bound to the surface. The atoms before a grafted atom count the surface's hydrogens that its ligands have taken, and it may be bonded to more.", "molecules": ["MoF₆, molybdenum hexafluoride", "HF, hydrogen fluoride"], "structure_from": "r²SCAN+rVV10 in our DFT code relaxed it, after a search with a learned potential. Nothing here shows that the step occurs, and the product may have lower forms.", "series": ["Core levels after a step on several surfaces: first MoF₆ binds at X–H and loses F as HF; and in this step the grafted group loses F as HF to another X–H, changing the surface", "Core levels after a step on amorphous InGaZnO₄ with 6.9 OH per nm²: first MF₆ binds at O–H and loses F as HF; and in this step the grafted group loses F as HF to another O–H, changing the central atom M", "Core levels after a step on amorphous InGaZnO₄ with 6.9 OH per nm²: MoF₆ loses one F after another, the first as it arrives from the gas, changing the number of ligands already lost"], "slab": "The slab was cut from a glass that the learned potential PET-MAD-S 1.6 quenched from the melt, and that r²SCAN+rVV10 relaxed to zero stress. Its lower part is held, and carries three split water molecules. That potential placed the water, and annealed the slab, and r²SCAN+rVV10 then chose among several forms. Here its cell has 55 O, 12 Zn, 12 In, 12 Ga, 12 H, Mo and 4 F in all, on 1.16 nm², which makes 0.86 of the added species per nm². This is one patch of 1.2 nm² of one glass, whose sites differ from each other and from other patches'. The clean face is metastable, as a rearranged form of a slab of 105 atoms lies about 0.4 eV lower in r²SCAN+rVV10.", "definition": "A binding energy is the energy that takes one electron out of that atom's core shell, with the other electrons relaxed and the nuclei held, as in the main line of an X-ray photoelectron spectrum (XPS). It counts from the clean face's vacuum level, with the substrate's own lines held where they are on the clean face, as spectra are aligned in practice. A measured spectrum counts from the sample's Fermi level, and so lies several eV lower, so it's the distances between the lines here, the substrate's included, that compare with one. A shift is this line less the other, so that a positive one is a higher binding energy. Its initial-state part is the change in the depth of the shell's Kohn–Sham level without a hole, and its final-state part is the rest, which is negative where the hole is better screened. Satellites, multiplets and vibrations are left out.", "method": "Plane-wave PAW DFT in VASP 6.6.1, in r²SCAN, HSE06 and PBEsol, all on that one structure, with a cutoff of 450 eV, real-space projectors, Gaussian smearing of 0.05 eV, the Γ point, and the Coulomb kernel cut off across the vacuum. The PAW files are O, Zn, In_d, Ga_d, H, Mo_sv and F. Each energy is the difference of two self-consistent total energies, with and without the hole (ΔSCF). The hole is spherical and has no spin, and the rest of the core is frozen. The runs have no spin. The electron leaves the slab. Our own classical correction turns the thin slab, with a hole in every cell, into a thick solid with one hole. It treats the hole as a charge in a layered dielectric (after Komsa and Pasquarello, Phys. Rev. Lett. 110, 095505, 2013), whose permittivity is the slab's own answer to a field in r²SCAN. With a hole the bands' fillings are held, with few or no empty bands, so VASP's warnings of too few bands and of their order are expected. The energy is minimised until a step gains under 3 meV, or for at most 16 steps (twice, if those still gain over 30), in PBEsol from the ground state's orbitals, and then in each other functional from the last one's. That aims at the state which grows out of the ground state, though where the hole pulls an empty level down, electrons can drift into it. Charges are Bader's, from critic2, and count the hole's own. They're only a rough guide to a shift, since a hole makes its atom's basin swell, and the border between two atoms of one element moves easily. So a species' gain of Bader electrons overstates what the hole draws from the slab, most of all where its atom is bonded to the surface. A bond here is a distance within about 0.4 Å of the sum of two covalent radii.", "scale": "", "known_errors": "Our lab check was on OH, water and small molecules on oxides, half of them on TiO₂. r²SCAN missed 14 measured shifts between two lines of one element in one sample by 0.30 eV on average, or 11% of their mean size (HSE06 by 0.31 eV and PBEsol by 0.29 eV), and by 1.1 at most, and had the right sign in 14 of the 14 of 0.2 eV or more. It missed 4 distances between lines of unlike elements by 0.34 eV on average, or 0.16% (HSE06 by 0.26 eV and PBEsol by 0.53 eV), and by 0.5 at most. That met our own marks. It had no case like this one, with such a species on this sort of substrate, so these values' errors may be larger. A transition metal's own line in a compound is less sure: r²SCAN missed 6 measured shifts of Ti, Cr, Fe and Co between gases by 0.45 eV on average, or 18% (HSE06 by 0.30 eV). The scale of Mo, Ga, In and Zn is set in a metallic crystal, and carries over to other materials less well. On such scales r²SCAN's binding energies of gases were off from measurements by -0.1 to +0.1 eV for Sn, -1.2 to -0.3 eV for Ti, -1.1 to -0.3 eV for Cr, +0.3 to +0.4 eV for Fe and +0.2 to +0.9 eV for Co (at most 0.3%), and no other element was tested. A distance between such a line and another element's has that error too, and shifts between like compounds should be surer. On the molecules by which we chose the PAW files, r²SCAN's shifts differed on average from those of all-electron PySCF, whose whole core relaxes, by 0.17 eV for Mo (3%; 4 molecules; 0.04 eV in the final-state part alone), 0.03 eV for F (3%; 8 molecules; 0.01 eV in the final-state part alone), 0.03 eV for O (2%; 8 molecules; 0.05 eV in the final-state part alone), 0.04 eV for Ga (2%; 4 molecules; 0.29 eV in the final-state part alone), 0.04 eV for In (2%; 3 molecules; 0.08 eV in the final-state part alone) and 0.14 eV for Zn (6%; 3 molecules; 0.29 eV in the final-state part alone). In tests on a few insulators and semiconductors, a line moved by 0.03 eV on average and 0.16 at most with the holes twice as far apart, at the same coverage (21 holes, in PBEsol); by 0.03 eV on average and 0.10 at most with a thicker slab (9 holes, in PBEsol); by 0.01 eV on average and 0.08 at most with a finer k-mesh (15 holes, in PBEsol); by 0.03 eV on average and 0.13 at most with a cutoff of 600 eV and exact projectors (9 holes, in r²SCAN). Between our thin slabs of one compound, the distance of the substrate's own lines from each other varies by up to about 0.4 eV (0.7 in SrTiO₃). No shift of a surface species from a free molecule was checked against measurements, and such a one also has the error of the face's vacuum level. The lines are for this coverage, and include the field of the species in the other cells. In three PBEsol tests outside metals, a quarter of the coverage moved a line by 0.14 to 0.37 eV, or 14 to 27% of the species' change to the vacuum level. A line also depends on its structure: bonds 0.02 Å shorter moved one molecule's Hf 4f by 0.22 eV.", "substrate": {"about": "Its own lines are of a hole on one atom near the clean slab's middle, which is only 5 Å under its outermost atoms, moved by their initial-state shifts to the mean of that element's atoms there.", "binding_energy_eV": {"In 3d5/2": {"r²SCAN": 448.97, "HSE06": 449.05, "PBEsol": 448.82}, "Ga 2p3/2": {"r²SCAN": 1121.72, "HSE06": 1121.84, "PBEsol": 1121.49}, "Zn 2p3/2": {"r²SCAN": 1025.85, "HSE06": 1025.97, "PBEsol": 1025.75}, "O 1s": {"r²SCAN": 534.55, "HSE06": 534.54, "PBEsol": 534.64}}, "standard_deviation_of_those_atoms'_levels_in_r²SCAN_eV": {"In": 0.35, "Ga": 0.36, "Zn": 0.21, "O": 0.43}, "electronic_permittivity_in_the_slab's_middle_in_r²SCAN": 4.0, "change_of_the_vacuum_level_from_the_clean_face's_in_r²SCAN_eV": 0.59}, "lines": [{"line": "Mo 3d5/2", "atom": "Mo1", "which_is": "Mo in F4Mo, bonded to 4 F, and to 2 O of the surface", "atoms_like_it_with_itself": 1, "bond_lengths_ang": {"F": [1.85, 1.86, 1.94, 2.15], "surface O": [1.74, 1.81]}, "height_over_the_clean_face's_outermost_heavy_atom_ang": 0.0, "rerun": "So r²SCAN and HSE06 were run again from r²SCAN's own ground state, which stops sooner, with less of that transfer, and those are the values here. Where a transfer is real, the first value may be the better one. PBEsol's correction for the images takes the new dipole too. At first r²SCAN gave 238.20 eV.", "doubt": "Its energy was slow to settle, probably as electrons drifted into a level that the hole pulls down. So every functional's value may include some or all of that transfer, and a measured line may be split, or lie higher. The functionals differ by over 1 eV, which is far more than usual.", "binding_energy_eV": {"r²SCAN": 238.6, "HSE06": 239.62, "PBEsol": 237.9}, "shifts": [{"from": "free MoF6's Mo bonded to 6 F", "eV": {"r²SCAN": -5.07, "HSE06": -5.21, "PBEsol": -5.02}, "initial-state_part_in_r²SCAN_eV": -2.84, "final-state_part_in_r²SCAN_eV": -2.23}], "in_r²SCAN": {"bader_charge_without_and_with_the_hole_e": [2.96, 2.63], "species'_gain_of_bader_electrons_with_the_hole": 0.93, "correction_for_the_hole's_images_already_included_eV": 2.64}}, {"line": "F 1s", "atom": "F2", "which_is": "F in F4Mo, bonded to Mo, and to Ga of the surface", "atoms_like_it_with_itself": 1, "bond_lengths_ang": {"Mo": [2.15], "surface Ga": [1.89]}, "height_over_the_clean_face's_outermost_heavy_atom_ang": 0.6, "binding_energy_eV": {"r²SCAN": 690.34, "HSE06": 690.41, "PBEsol": 690.24}, "shifts": [{"from": "free MoF6's F bonded to Mo", "eV": {"r²SCAN": -2.8, "HSE06": -2.8, "PBEsol": -2.85}, "initial-state_part_in_r²SCAN_eV": -1.98, "final-state_part_in_r²SCAN_eV": -0.82}], "in_r²SCAN": {"bader_charge_without_and_with_the_hole_e": [-0.72, 0.0], "species'_gain_of_bader_electrons_with_the_hole": 0.25, "correction_for_the_hole's_images_already_included_eV": 2.87}}, {"line": "F 1s", "atom": "F3", "which_is": "F in F4Mo, bonded to Mo", "atoms_like_it_with_itself": 2, "bond_lengths_ang": {"Mo": [1.94]}, "hydrogen_bonds": ["accepted from O, 1.89 Å from the H"], "height_over_the_clean_face's_outermost_heavy_atom_ang": 0.6, "doubt": "Its energy was slow to settle, probably as electrons drifted into a level that the hole pulls down. So every functional's value may include some or all of that transfer, and a measured line may be split, or lie higher. ", "binding_energy_eV": {"r²SCAN": 689.26, "HSE06": 689.41, "PBEsol": 689.25}, "shifts": [{"from": "free MoF6's F bonded to Mo", "eV": {"r²SCAN": -3.89, "HSE06": -3.8, "PBEsol": -3.85}, "initial-state_part_in_r²SCAN_eV": -2.67, "final-state_part_in_r²SCAN_eV": -1.22}], "in_r²SCAN": {"bader_charge_without_and_with_the_hole_e": [-0.67, 0.02], "species'_gain_of_bader_electrons_with_the_hole": 0.42, "range_of_the_like_atoms'_initial-state_shifts_from_this_one_eV": [0.0, 0.56], "correction_for_the_hole's_images_already_included_eV": 2.8}}, {"line": "F 1s", "atom": "F4", "which_is": "F in F4Mo, bonded to Mo", "atoms_like_it_with_itself": 1, "bond_lengths_ang": {"Mo": [1.85]}, "height_over_the_clean_face's_outermost_heavy_atom_ang": -0.5, "binding_energy_eV": {"r²SCAN": 690.47, "HSE06": 690.58, "PBEsol": 690.36}, "shifts": [{"from": "free MoF6's F bonded to Mo", "eV": {"r²SCAN": -2.67, "HSE06": -2.63, "PBEsol": -2.73}, "initial-state_part_in_r²SCAN_eV": -1.42, "final-state_part_in_r²SCAN_eV": -1.25}], "in_r²SCAN": {"bader_charge_without_and_with_the_hole_e": [-0.61, 0.03], "species'_gain_of_bader_electrons_with_the_hole": 0.33, "correction_for_the_hole's_images_already_included_eV": 2.76}}, {"line": "O 1s", "atom": "O5", "which_is": "surface O bonded to Ga, and to Mo of the species", "atoms_like_it_with_itself": 2, "bond_lengths_ang": {"Ga": [2.08], "species Mo": [1.74]}, "height_over_the_clean_face's_outermost_heavy_atom_ang": -1.3, "rerun": "So r²SCAN and HSE06 were run again from r²SCAN's own ground state, which stops sooner, with less of that transfer, and those are the values here. Where a transfer is real, the first value may be the better one. PBEsol's correction for the images takes the new dipole too. At first r²SCAN gave 536.23 eV.", "doubt": "Its energy was slow to settle, probably as electrons drifted into a level that the hole pulls down. So every functional's value may include some or all of that transfer, and a measured line may be split, or lie higher. ", "binding_energy_eV": {"r²SCAN": 536.37, "HSE06": 536.56, "PBEsol": 536.31}, "shifts": [{"from": "the substrate's own line", "eV": {"r²SCAN": 1.82, "HSE06": 2.03, "PBEsol": 1.66}, "initial-state_part_in_r²SCAN_eV": 1.67, "final-state_part_in_r²SCAN_eV": 0.15}], "in_r²SCAN": {"bader_charge_without_and_with_the_hole_e": [-0.92, -0.61], "correction_for_the_hole's_images_already_included_eV": 2.76}}, {"line": "Ga 2p3/2", "atom": "Ga6", "which_is": "surface Ga bonded to 4 O, and to F of the species", "atoms_like_it_with_itself": 1, "bond_lengths_ang": {"O": [1.83, 1.85, 1.9, 2.08], "species F": [1.89]}, "height_over_the_clean_face's_outermost_heavy_atom_ang": -1.1, "binding_energy_eV": {"r²SCAN": 1122.55, "HSE06": 1122.74, "PBEsol": 1122.29}, "shifts": [{"from": "the substrate's own line", "eV": {"r²SCAN": 0.83, "HSE06": 0.89, "PBEsol": 0.8}, "initial-state_part_in_r²SCAN_eV": 0.31, "final-state_part_in_r²SCAN_eV": 0.52}], "in_r²SCAN": {"bader_charge_without_and_with_the_hole_e": [1.96, 2.37], "correction_for_the_hole's_images_already_included_eV": 2.7}}], "agreement_of_the_functionals": {"shifts_whose_sign_they_agree_on": 6, "shifts_whose_sign_they_disagree_on": 0, "their_mean_span": "0.15 eV, or 5% of the shifts' mean size"}, "clean_face's_top_atoms'_binding_energies_in_r²SCAN_eV": ["O bonded to H, Ga and In, 2.7 Å deep: 535.99", "O bonded to H, Ga and In, 0.3 Å deep: 537.20", "Ga bonded to 4 O, 2.0 Å deep: 1121.90", "Ga bonded to 4 O, 2.5 Å deep: 1122.23", "O bonded to H and Ga, 0.0 Å deep: 536.09", "O bonded to H and Ga, 0.4 Å deep: 536.46", "O bonded to H and 2 Zn, 1.8 Å deep: 536.45", "O bonded to H, In and Zn, 0.5 Å deep: 535.83", "Ga bonded to 5 O, 1.8 Å deep: 1122.26"], "structure": {"about": "In Å, with z along the outward normal. The atoms with lines are numbered, and the rest of the species and the slab's nearest atoms follow.", "cell_ang": [[10.829, 0.0, 0.0], [0.318, 10.751, 0.0], [0.0, 0.0, 24.0]], "atoms": ["Mo1 0.00 0.00 0.00", "F2 2.04 -0.15 0.65", "F3 -0.53 -1.77 0.58", "F4 -1.78 0.07 -0.53", "O5 0.86 -0.73 -1.33", "Ga6 2.88 -0.32 -1.05", "F -0.04 0.39 1.81", "O 0.28 1.72 -0.48", "O 3.51 -1.82 -1.88", "O 2.74 1.26 -1.99", "H -1.63 -2.89 -0.48", "O 4.69 0.01 -0.59", "H -2.53 1.96 -0.96", "O -2.86 2.07 -1.85", "Zn 4.67 1.76 -1.24", "H 6.99 0.65 -2.32", "O -1.92 -3.47 -1.20", "Ga 5.44 -1.33 -1.74", "O 1.55 -0.95 -4.31", "Ga 1.32 2.40 -1.94", "O 0.96 -3.75 -2.53", "O 0.31 1.79 -3.34", "Ga 2.74 -3.33 -2.54", "O 6.47 -0.07 -2.74", "Zn -1.61 1.97 -3.37", "Ga -0.89 -3.39 -2.75", "Ga 1.45 0.87 -4.45"]}, "run_times": ["the ground state of a slab in VASP, in PBEsol and then r²SCAN and then HSE06, with its answer to a field (108 atoms): 1,997 s on 16 vCPUs (Intel Xeon).", "a core hole of a slab in VASP, in PBEsol and then r²SCAN and then HSE06, 6 runs (108 atoms): 1,069 to 1,886 s each on 16 vCPUs (AMD EPYC, Intel Xeon).", "a core hole of a slab in VASP, in r²SCAN and then HSE06, 2 runs (108 atoms): 1,076 to 2,411 s each on 16 vCPUs (AMD EPYC, Intel Xeon)."]}